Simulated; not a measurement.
{"title": "Selective deposition: Mo(CO)₆ [hexacarbonylmolybdenum] on a layer of the inhibitor PhNMe₂ [N,N-dimethylaniline] on bare W(110)", "layer": {"each_molecule_binds_by": "PhNMe₂ → C₈H₁₀N* + ½ H₂", "molecules_in_the_full_cell": 3, "molecules_per_nm2": 2.0, "note": "The layer is taken as given here, whether or not it would form and last at a process's temperature."}, "notation": "A star marks what is bound to the surface, and an inhibitor's group is written as its formula in square brackets.", "series": [{"series": "Selective deposition: Mo(CO)₆ [hexacarbonylmolybdenum] on a layer of PhNMe₂ [N,N-dimethylaniline] on each surface", "what_changes": "the surface"}, {"series": "Selective deposition: each precursor on a layer of PhNMe₂ [N,N-dimethylaniline] on bare W(110)", "what_changes": "the precursor"}, {"series": "Selective deposition: Mo(CO)₆ [hexacarbonylmolybdenum] on a layer of each inhibitor on bare W(110)", "what_changes": "the inhibitor"}], "method": {"slab": "The slab was cut from the bulk crystal, with 4 atomic layers. The lowest 2 are held at the bulk's places. Its pattern was then repeated in a wider cell. Learned potentials proposed the layer's packing. For this record DFT relaxed all but the 42 held atoms of the slab's 141 (W₈₄C₂₄H₃₀N₃), in a periodic cell of 12.94 by 12.94 Å at 118° (1.48 nm²) that is 27.5 Å high. Those atoms and that height are the full layer's.", "dft": "Plane-wave PAW DFT, with a cutoff of 540 eV (around which the plane waves fade out), a 2×2 mesh of k-points shifted from Γ by 0.5 and 0.5 of a step, Gaussian smearing of 0.2 eV and a dipole correction. Each gas is one molecule in a box, at the same cutoff. Structures were converged on r²SCAN+rVV10's own forces, to 0.05 eV/Å, or at worst 0.1, unless a doubt says otherwise, by our optimiser, in which a learned potential only chooses the next point. Each energy is then a single point with a search for lower electronic states, magnetic ones included. The values in optB88-vdW and rev-vdW-DF2 are such single points on r²SCAN+rVV10's structures, and not those methods' own minima or saddles.", "search": "The structures were proposed by the potential PET-MAD (PET-MAD-S 1.6, learned from r²SCAN without spin), with D3(BJ) added. For binding, the whole precursor was dropped on the layer from up to 32 starts, and the lowest were briefly annealed with the layer. A reaction's own start counts as bound too, unless the potential's way in to it has a hump that would hinder it. A lower start behind such a hump is noted, or listed as a reaction if it binds by over 1.8 eV. Each search's energies count from the lowest, in DFT, of a few forms of the layer alone, among them any lower one that it had itself made. These reactions were searched, unless a note says otherwise: the sort that is fastest on the clean face and up to two others, at the roomiest places that the layer leaves, and the likeliest of a few sorts of attack on the inhibitor. For each, the precursor was lowered into the layer from up to 32 starts, held with its bonds half made, and annealed. The lowest structures were climbed to saddles, or scanned along those bonds. Where the top was low, the precursor was also drawn back out by stages, to look for a higher point on its way in. DFT then converged the best path's top and its products, but didn't follow the path between them. A saddle has a negative curvature in DFT along the reacting bonds, and may have soft unstable motions besides. Where none was reached, the top is a structure that springs held, without the springs' energy, which can lie above or below the true saddle. Where the way in has a top too, the values are for the one whose free energy at 500 K is estimated to be higher, and each rate takes whichever is higher by its own method and temperature. A second learned potential also annealed some of the best structures, and its structure is used where DFT found that clearly lower. A lower pose or path, or another reaction altogether, may exist.", "states": "All of these are r²SCAN+rVV10's, unless a key names another method. An atom's number is its place in the cell, and a bonded neighbour is any atom within about 1.3 times the sum of the covalent radii, which at a saddle can be a mere contact. Energies count from the surface before the step, with any arriving gas far away. The dipole is the whole cell's, and is positive where its positive end is on top. The room above a site is the mean distance to the inhibitors' nearest heavy atom from points 1.5, 3 and 4.5 Å above it, each counted up to 6 Å. Positions are those of the precursor and the atoms that hold it, with the vacuum along +z.", "rates": "Rates are by transition-state theory, from each named method's energies on r²SCAN+rVV10's structures, with a value for each temperature. The spread is the range of the methods' logarithms. rev-vdW-DF2 and optB88-vdW are close kin, so their agreement shows little. Gases are ideal, with their translation, rigid rotation, symmetry number and spin. Estimated vibrations come from a rule of ours, which turns a gas's rigid motions into soft vibrations and is fitted to calculated ones, so their prefactors are only typical ones. On 919 calculated states, most of them outside that fit, it misses the free energy's thermal part by 12% on average (about 13-fold in a rate at 280 °C), and by far more with bulky ligands, so it's shifted to match a like calculated state where there is one. For a bulky precursor that is bonded or reacting on an insulator's layer, that shift instead comes from fits of ours to how tightly its structure is held, made on about 4,000 calculated states. With each face left out in turn, they miss those states' thermal part by 5% on average (about threefold in a rate at 250 °C). They're less sure in the most crowded states, and at a top that is no saddle. On a conductor's layer the same fits are used, and are less sure, since they were made on insulators. They're corrected there by half of their mean miss on the clean face, for that precursor or else for others. Every site is taken to cover 0.2 nm², to match the calculated one, to ignore its neighbours and to trap each molecule that strikes it while it's empty. Desorption follows from that by detailed balance. “At once” marks a constant over kT/h, about 10¹³ s⁻¹, where this theory fails and no spread is given. A reaction's rate is how fast an unreacted site is converted for good, if that were its only reaction. A product can fall back until its by-product leaves, or until a further step uses it up, which is assumed to take a second. Only the time that a site spends unreacted is counted, so a rate can exceed that step's. A reaction with no barrier, whose product lies below the bound molecule, is taken straight from the gas, with no wait as that molecule, so its rate is an upper limit. The rate includes the wait for a molecule, so it can't exceed the collisions, and methods that all reach that limit may still differ on the barrier. Tunnelling, other conformers and a weakly bound molecule's free gliding are left out, so the spread isn't the whole error. These are single steps on an ideal face, and not rates of growth."}, "known_errors": ["This method's transition states missed our check against measurements: r²SCAN+rVV10 put 18 of 19, mostly of small molecules on silicon and metals, lower against the gas than experiments do, and was off by 0.38 eV on average (76% of their mean size, or 3.7 decades in a rate at 250 °C), and rev-vdW-DF2 by 0.30 eV (59%). A second check judged r²SCAN+rVV10's mean errors by pass marks that we fixed beforehand. Its measurements are mostly of small molecules, and its desorptions mostly of weakly bound ones, near 200 K. The 55 free-energy barriers to desorption from metals were 22% off, mostly too high, which passes, but is no better than guessing one value for all (rev-vdW-DF2 was 30% off, mostly too low, and misses). Without Au and Ag r²SCAN+rVV10's error is 32%, which would miss. The 31 on bare oxides and graphite were 18% off, which passes (rev-vdW-DF2 was 29% off, and misses). The 20 prefactors of desorption were 1.5 decades off, mostly too high, which only just passes, but is no better than guessing one value for all. The 16 free-energy barriers to a first reaction on metals were 26% off, mostly too low, which misses (rev-vdW-DF2 was 26% off, mostly too low, and misses). The 14 free-energy barriers to a layer's decomposition on metals were 51% off, mostly too high, which misses, and is no better than guessing one value for all (rev-vdW-DF2 was 50% off, and misses). The worst was four times too high, in a perfect layer that left its fragments no free site, and 3 more layers gave no value. The 10 chances that a precursor reacts at a collision were 4.2 decades off, too high in 8, which misses, and is no better than guessing one value for all (rev-vdW-DF2 was 4.0 decades off, too high in 8, and misses). About half of those references are our estimates from the dose that saturates a face, whereas the calculation is for its best site. The 12 chances that H₂ or CH₄ reacts at a collision with a metal were 1.6 decades off, too high in 12, which passes (rev-vdW-DF2 was 1.0 decades off, too high in 10, and passes). The 43 full layers' densities were 27% off, which misses. On metals the outcome was right for 42 of 43 molecules that react on heating, and 18 of 27 that leave whole, which misses. Another 5 of its slowest cases hadn't ended. No rate was checked for a precursor of Mo, Ru or Hf, on a native oxide, or for any precursor on a layer.", "The layer is one packing in a small periodic cell, on an ideal slab, and a missing molecule repeats in every cell. A real layer has a range of gaps, and boundaries and dirt, and can spread aside to make room. A co-reactant can also change it, as by hydrolysing a silane's remaining ligands. So these numbers don't say whether a real film grows. No barrier in a layer has been checked against a measurement.", "Forty cases on layers were searched again, from another seed and with twice the effort. In r²SCAN+rVV10, 76 bound states moved by 0.06 eV on average (5% of the binding), and three were lower by 0.2 to 0.9 eV. 126 reactions' tops moved by 0.15 eV (13% of their mean distance from the gas's level): 12 were lower by 0.2 to 1.3 eV, and 14 higher by 0.2 to 1.0. So the fastest rate at 250 °C moved over a hundredfold on 17 of 75 faces. Both searches share their potentials and their rules for sites, and can miss the same path.", "Outside the rates, energies are electronic ones, extrapolated to no smearing, with no zero-point, thermal or entropy terms and no spin–orbit coupling. They hold for this slab and coverage, and the slab's size wasn't varied for this case.", "These are calculated steps on ideal slabs, and no forecast of whether or where a film grows, even where the methods agree. A rule that we built on such steps called 22 of 50 published cases of selective deposition rightly (44%), where always saying “no selectivity” gets 25."], "on_the_full_layer": {"the_layer_alone": {"room_above_the_roomiest_site_Å": 2.4, "work_function_eV": 2.73, "dipole_e_Å": 1.9}, "binding": {"value": {"quantity": "adsorption energy of the whole precursor, which is negative where it binds", "eV": {"r²SCAN+rVV10": -0.55, "optB88-vdW": -0.61, "rev-vdW-DF2": -0.35}, "agreement": "The slab's 3 methods with dispersion agree on the sign, and span 0.26 eV, or 47% of r²SCAN+rVV10's value."}, "held_by": "bonding of its O to the face's W", "shortest_distances_Å": {"its O to the face's W": 2.24}, "height_of_its_Mo_above_the_undisturbed_layer's_highest_heavy_atom_Å": 1.9, "bader_charge_of_the_bound_molecule_e": -0.41}, "reactions": [{"sort": "scission of its Mo–CO bond", "equation": "Mo(CO)₆ → Mo(CO)₅* + CO*", "outcome": "DFT converged a saddle, which in the learned potential leads from the whole precursor to the products. On the way in between the inhibitors, the potential found no hump that lay above both its own top of the reaction and a level 1.1 eV under the gas.", "values": [{"quantity": "energy of the saddle, from the layer and the gas apart", "eV": {"r²SCAN+rVV10": -0.09, "optB88-vdW": -0.09, "rev-vdW-DF2": 0.14}, "agreement": "The slab's 3 methods with dispersion disagree on the sign, and span 0.23 eV, about a value near zero."}, {"quantity": "barrier, from the bound precursor to the saddle", "eV": {"r²SCAN+rVV10": 0.46, "optB88-vdW": 0.52, "rev-vdW-DF2": 0.5}, "agreement": "The slab's 3 methods with dispersion span 0.06 eV, or 13% of r²SCAN+rVV10's value."}, {"quantity": "that top less the same reaction's on the clean face, each from its own reactants apart, in its own cell and at its own best site, which needn't be the same one", "eV": {"r²SCAN+rVV10": 5.51, "optB88-vdW": 4.42, "rev-vdW-DF2": 4.98}, "agreement": "The slab's 3 methods with dispersion agree on the sign, and span 1.09 eV, or 20% of r²SCAN+rVV10's value."}, {"quantity": "reaction energy with all the products on the surface, from the layer and the gas apart", "eV": {"r²SCAN+rVV10": -2.16, "optB88-vdW": -1.99, "rev-vdW-DF2": -1.79}, "agreement": "The slab's 3 methods with dispersion agree on the sign, and span 0.37 eV, or 17% of r²SCAN+rVV10's value."}], "states": [{"state": "the reaction's top", "energy_eV": -0.09, "lengths_Å": {"Mo142–C147": 2.18, "Mo142–W72": 5.28, "C147–W73": 3.04}, "height_of_its_Mo_above_the_undisturbed_layer's_highest_heavy_atom_Å": 1.6, "bonded_neighbours_Å": {"W72": "10 W at 2.64 to 3.15", "W73": "O148 2.32, 10 W at 2.69 to 3.16", "Mo142": "C149 2.00, C151 2.03, C143 2.05, C153 2.05, C145 2.07, C147 2.18", "C147": "O148 1.18, Mo142 2.18"}, "bader_charges_e": {"W72": 0.1, "W73": 0.18, "Mo142": 1.45, "C147": 0.74}, "work_function_eV": 3.49, "dipole_e_Å": 1.28}, {"state": "the products on the surface", "energy_eV": -2.16, "lengths_Å": {"Mo142–C147": 3.46, "Mo142–W72": 5.33, "C147–W73": 1.95}, "height_of_its_Mo_above_the_undisturbed_layer's_highest_heavy_atom_Å": 1.7, "bonded_neighbours_Å": {"W72": "10 W at 2.65 to 3.17", "W73": "C147 1.95, 10 W at 2.71 to 3.17", "Mo142": "C149 1.95, C143 2.04, C151 2.04, C153 2.05, C145 2.05, O148 2.26", "C147": "O148 1.22, W73 1.95"}, "bader_charges_e": {"W72": 0.2, "W73": 0.37, "Mo142": 1.49, "C147": 0.3}, "work_function_eV": 3.96, "dipole_e_Å": 0.89}], "positions_Å": {"the reaction's top": "W72 7.73 0.50 12.61; W73 7.53 3.25 12.65; Mo142 6.73 1.86 17.61; C143 7.74 0.09 17.44; O144 8.22 -0.96 17.44; C145 4.99 0.74 17.57; O146 4.06 0.10 17.73; C147 7.11 2.56 15.58; O148 7.71 3.36 14.96; C149 6.77 1.57 19.60; O150 6.84 1.44 20.73; C151 8.45 2.92 17.86; O152 9.42 3.53 17.99; C153 5.51 3.46 18.00; O154 4.78 4.29 18.29"}}], "not_searched": ["No attack on the inhibitor was searched, since none of the usual sorts suits it and this precursor."], "rates": {"celsius": [150, 250, 350], "gas_pressure_Pa": 10, "log10_collisions_with_a_site_per_second": [4.2, 4.2, 4.1], "the_whole_molecule": {"vibrations": "estimated", "entropy_of_adsorption_J_per_mol_K_at_250_C_and_1_bar": -188, "desorption": {"log10_prefactor_per_second_at_250_C": 17.8, "arrhenius_activation_energy_eV_at_250_C": {"r²SCAN+rVV10": 0.52, "optB88-vdW": 0.57}, "log10_rate_constant_per_second": {"r²SCAN+rVV10": [11.6, 12.8, "at once"], "rev-vdW-DF2": ["at once", "at once", "at once"], "optB88-vdW": [10.9, 12.3, "at once"]}}, "log10_share_of_sites_taken_if_it_did_not_react": {"r²SCAN+rVV10": [-7.4, -8.6, -9.5], "rev-vdW-DF2": [-9.8, -10.5, -11.1], "optB88-vdW": [-6.7, -8.1, -9.0], "spread": [3.1, 2.4, 2.1]}}, "reactions": [{"equation": "Mo(CO)₆ → Mo(CO)₅* + CO*", "vibrations": "estimated", "over_its_transition_state_from_the_bound_molecule": {"log10_prefactor_per_second_at_250_C": 12.2, "arrhenius_activation_energy_eV_at_250_C": {"r²SCAN+rVV10": 0.45, "rev-vdW-DF2": 0.48, "optB88-vdW": 0.51}, "log10_rate_constant_per_second": {"r²SCAN+rVV10": [6.9, 7.9, 8.6], "rev-vdW-DF2": [6.5, 7.6, 8.3], "optB88-vdW": [6.2, 7.3, 8.1], "spread": [0.7, 0.6, 0.5]}}, "log10_reverse_rate_constant_per_second": {"r²SCAN+rVV10": [-12.1, -7.4, -4.3], "rev-vdW-DF2": [-10.4, -6.1, -3.1], "optB88-vdW": [-10.1, -5.8, -2.9], "spread": [2.0, 1.6, 1.4]}, "log10_chance_that_a_colliding_molecule_reacts_before_it_leaves": {"r²SCAN+rVV10": [-4.7, -4.9, -5.0], "rev-vdW-DF2": [-7.5, -7.1, -6.9], "optB88-vdW": [-4.7, -4.9, -5.0], "spread": [2.8, 2.2, 1.9]}, "log10_rate_per_site_per_second": {"r²SCAN+rVV10": [-0.5, -0.7, -0.9], "rev-vdW-DF2": [-3.3, -3.0, -2.7], "optB88-vdW": [-0.6, -0.8, -0.9], "spread": [2.8, 2.3, 1.8]}}]}}, "on_the_layer_with_one_molecule_missing": {"the_layer_alone": {"room_above_the_roomiest_site_Å": 4.7, "work_function_eV": 3.15, "dipole_e_Å": 1.55}, "binding": {"doubts": ["Some of these results are doubtful; see the notes after them."], "value": {"quantity": "adsorption energy of the whole precursor, which is negative where it binds", "eV": {"r²SCAN+rVV10": -5.28, "optB88-vdW": -4.51, "rev-vdW-DF2": -4.72}, "agreement": "The slab's 3 methods with dispersion agree on the sign, and span 0.77 eV, or 15% of r²SCAN+rVV10's value."}, "held_by": "bonding of its C to the face's W, bonding of its Mo to the face's W and bonding of its O to the face's W", "shortest_distances_Å": {"its C to the face's W": 2.07}, "height_of_its_Mo_above_the_undisturbed_layer's_highest_heavy_atom_Å": -0.8, "bader_charge_of_the_bound_molecule_e": -3.79, "notes_on_the_results": {"doubts": ["It counts as whole here, but has taken so much charge from the surface that it has all but reacted."]}}, "reactions": [{"sort": "scission of its Mo–CO bond", "equation": "Mo(CO)₆ → Mo(CO)₅* + CO*"}, {"sort": "the reaction of a pose as DFT relaxed it", "equation": "Mo(CO)₆ → its products* (Mo–C parted)", "outcome": "A pose that the learned potential had reached from the gas, with springs keeping the precursor whole, reacted as DFT relaxed it. No barrier before that pose was searched for.", "values": [{"quantity": "reaction energy with all the products on the surface, from the layer and the gas apart", "eV": {"r²SCAN+rVV10": -5.45, "optB88-vdW": -4.52, "rev-vdW-DF2": -4.7}, "agreement": "The slab's 3 methods with dispersion agree on the sign, and span 0.93 eV, or 17% of r²SCAN+rVV10's value."}], "states": [{"state": "the products on the surface", "energy_eV": -5.45, "height_of_its_Mo_above_the_undisturbed_layer's_highest_heavy_atom_Å": -0.7, "bonded_neighbours_Å": {"Mo123": "C126 1.94, C128 1.97, C124 2.00, C130 2.21, C134 2.23, W83 2.94, W67 3.07, W84 3.33"}, "bader_charges_e": {"Mo123": 1.29}, "work_function_eV": 4.19, "dipole_e_Å": 0.7}], "positions_Å": {"the products on the surface": "W66 5.36 -3.31 12.68; W67 5.29 -0.55 12.74; W68 5.09 2.23 12.70; W71 7.88 -2.21 12.66; W72 7.74 0.57 12.64; W78 2.91 -4.43 12.70; W83 2.69 -1.66 12.65; W84 2.57 1.08 12.72; Mo123 3.60 -0.76 15.30; C124 3.94 0.49 16.83; O125 4.12 1.16 17.74; C126 1.97 -1.21 16.26; O127 1.04 -1.56 16.86; C128 4.65 -1.98 16.45; O129 5.29 -2.69 17.10; C130 3.99 1.17 14.30; O131 4.83 2.06 14.75; C132 6.48 -1.21 14.17; O133 7.34 -1.69 14.92; C134 3.61 -2.67 14.15; O135 4.08 -3.87 14.46"}}], "not_searched": ["No further reaction was searched, since in the learned potential the precursor reacts freely with the face itself."], "note_on_the_rates": "The bound precursor hardly leaves at these temperatures, so its metal is taken up however slowly it then reacts.", "rates": {"celsius": [150, 250, 350], "gas_pressure_Pa": 10, "log10_collisions_with_a_site_per_second": [4.2, 4.2, 4.1], "the_whole_molecule": {"vibrations": "estimated", "entropy_of_adsorption_J_per_mol_K_at_250_C_and_1_bar": -234, "desorption": {"log10_prefactor_per_second_at_250_C": 20.1, "arrhenius_activation_energy_eV_at_250_C": {"r²SCAN+rVV10": 5.23, "rev-vdW-DF2": 4.67, "optB88-vdW": 4.46}, "log10_rate_constant_per_second": {"r²SCAN+rVV10": [-42.2, -30.2, -22.2], "rev-vdW-DF2": [-35.5, -24.8, -17.6], "optB88-vdW": [-33.0, -22.8, -15.9], "spread": [9.2, 7.4, 6.3]}}, "log10_share_of_sites_taken_if_it_did_not_react": {"r²SCAN+rVV10": [0.0, 0.0, 0.0], "rev-vdW-DF2": [0.0, 0.0, 0.0], "optB88-vdW": [0.0, 0.0, 0.0], "spread": [0.0, 0.0, 0.0]}}, "reactions": [{"equation": "Mo(CO)₆ → Mo(CO)₅* + CO*"}, {"equation": "Mo(CO)₆ → its products* (Mo–C parted)", "note": "No barrier was found on the path to its product, so its rate is an upper limit.", "vibrations": "estimated", "log10_chance_that_a_colliding_molecule_reacts_before_it_leaves": {"r²SCAN+rVV10": [0.0, 0.0, 0.0], "rev-vdW-DF2": [0.0, 0.0, 0.0], "optB88-vdW": [0.0, 0.0, 0.0], "spread": [0.0, 0.0, 0.0]}, "log10_rate_per_site_per_second_if_it_were_the_only_reaction": {"r²SCAN+rVV10": [4.2, 4.2, 4.1], "rev-vdW-DF2": [4.2, 4.2, 4.1], "optB88-vdW": [4.2, 4.2, 4.1], "spread": [0.0, 0.0, 0.0]}}]}}, "run_times": ["annealing of the layer with the learned potential PET-MAD and D3(BJ), 2 runs (122 to 141 atoms): 258 to 484 s each on 16 vCPUs (AMD EPYC).", "search for the precursor's poses on the layer with the learned potential PET-MAD and D3(BJ), 2 runs (135 to 154 atoms): 485 to 593 s each on 16 vCPUs (AMD EPYC, Intel Xeon).", "search for the precursor's reaction in the layer with the learned potential PET-MAD and D3(BJ), 2 runs (135 to 154 atoms): 1,716 to 3,348 s each on 16 vCPUs (AMD EPYC, Intel Xeon).", "r²SCAN+rVV10 relaxation of a molecule in the DFT code, with the learned potential PET-MAD choosing the steps (13 atoms): 85 s on 8 vCPUs (AMD EPYC).", "r²SCAN+rVV10 single point of a molecule in the DFT code, with a search for lower electronic states (13 atoms): 46 s on 8 vCPUs (AMD EPYC).", "r²SCAN+rVV10 relaxation, with the learned potential PET-MAD choosing the steps, 10 runs (122 to 154 atoms): 125 to 937 s each on 16 vCPUs (AMD EPYC, Intel Xeon).", "anneals by molecular dynamics, and relaxations with a learned potential, and not DFT, 5 runs (135 to 154 atoms): 144 to 168 s each on one shared H100.", "r²SCAN+rVV10 single point, with a search for lower electronic states, 9 runs (122 to 154 atoms): 1,041 to 2,813 s each on 16 vCPUs (AMD EPYC, Intel Xeon).", "r²SCAN+rVV10 search for a saddle in the DFT code, with the learned potential PET-MAD choosing the steps, 3 runs (135 to 154 atoms): 614 to 2,487 s each on 16 vCPUs (AMD EPYC, Intel Xeon).", "rev-vdW-DF2 single point, with a search for lower electronic states, 9 runs (122 to 154 atoms): 566 to 1,672 s each on 16 vCPUs (AMD EPYC, Intel Xeon).", "optB88-vdW single point, with a search for lower electronic states, 9 runs (122 to 154 atoms): 619 to 3,586 s each on 16 vCPUs (Intel Xeon).", "rev-vdW-DF2 single point of a molecule in the DFT code, with a search for lower electronic states (13 atoms): 25 s on 8 vCPUs (AMD EPYC).", "optB88-vdW single point of a molecule in the DFT code, with a search for lower electronic states (13 atoms): 25 s on 8 vCPUs (AMD EPYC)."]}